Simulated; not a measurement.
{"formula": "Pd2IrS2", "space_group": "Ibam", "property": "Mössbauer parameters", "of": {"nucleus": "193Ir"}, "method": {"name": "r²SCAN", "program": "dft", "known_error": "These runs use's own PAW data, which differ from the ground state's."}, "notes": ["Spin–orbit coupling is left out, which can move the gradients at and beside Ir. In our tests it moved some heavy elements' by next to nothing, and Bi's in Bi₂Se₃ by over half."], "values": {"sites": {"Ir": {"isomer_shift_mm_per_s": -0.98, "quadrupole_splitting_mm_per_s": 1.4, "Vzz_1e21_V_per_m2": 9.02, "asymmetry": 0.15, "Vzz_axis": "along b"}}}, "structure": {"cell": {"a": 5.858, "b": 10.057, "c": 5.328}, "sites": [["Ir", "4a", 0, 0, 0.25], ["Pd", "8j", 0.1073, 0.3798, 0], ["S", "8j", 0.2145, 0.1451, 0]], "relaxed_in": "r²SCAN", "starting_structure": "a guess, made by putting other elements into a known structure and scaling its cell"}, "ground_state": {"method": "r²SCAN", "program": "dft", "energy_above_hull_meV_per_atom": 173, "magnetic_order": "none"}, "notes_on_the_results": {"notes": ["The parameters are for atoms at rest. Velocities are for the γ ray of 73 keV. The splitting has the sign of eQVzz, for the ground level's tabulated quadrupole moment Q of +751 mb (Stone, IAEA, INDC(NDS)-0833, 2021).", "By Löwdin's projections in the DFT code, Ir's d orbitals hold 7.95 electrons, and dxy + dx²−y² − (dxz + dyz)/2 − dz² is +0.10, with z along the axis of Vzz. These counts move charge from anions to cations, so they compare only between sites with like neighbours, and to about 0.03 electron. A positive imbalance makes Vzz more positive, but uneven p orbitals, which aren't counted, often outweigh it.", "The isomer shift is against Ir metal, from the density at the nucleus by a straight line that is fitted to the measured shifts of 7 sites. So few sites make the known error itself unsure, and five of them are complex ions, which we calculated in salts of our own choice."]}, "run_times": {"this_property": ["r²SCAN single point with electric field gradients (10 atoms, 2,560 k-points): 2.1 min on 4 vCPUs (Intel Xeon).", "r²SCAN single point with electric field gradients on a coarser k-mesh as a check (10 atoms, 1,152 k-points): 84 s on 4 vCPUs (Intel Xeon).", "r²SCAN single point (10 atoms, 600 k-points): 28 s on 4 vCPUs (AMD EPYC).", "Together these used 16 vCPU-minutes."]}}